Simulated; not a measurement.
{"formula": "Al8SbAs7", "space_group": "F-43m", "property": "a dopant's or impurity's charge states, levels and formation energy", "of": {"defect": "Na on Al's site", "site": ["Al", "16e", 0.6246, 0.6246, 0.6246]}, "series": ["Guests on Al's site in Al8SbAs7 (F-43m)", "Na on Al's site in different crystals"], "results": {"r²SCAN": {"method": {"name": "r²SCAN supercell at one k-point, searched from several starting structures in PBEsol, corrected for its size, and set against HSE06's band edges, with the energies of the states that are stable or nearly so from a larger supercell of 128 atoms at four k-points", "program": "VASP 6.6.1 for the supercells and the alignment of the band edges, and our DFT code for the host's permittivities, gap in HSE06 and competing phases, with our own scripts for the search, the relaxations and the size correction", "known_error": "As it's run here, against 16 measured levels of s and p elements on a site (12 in Si or Ge), this method was 0.09 eV off on average, or 7% of the gap (34% at worst), where guessing mid-gap is 31% off. That passed our mark. It gave no value for 2 more. The tests of the method as it's run here weren't blind: the calculation, and our rules for which values count, were refined after results on those cases had been seen, though nothing was fitted to them. Localised holes have come out as much as 0.8 eV too deep, which for Zn in Ga₂O₃ was 108% of the measured depth. Formation energies were checked only for 8 interstitial 3d metals in Si, and were 0.43 eV (16%) from measured ones on average, and mostly too low.", "formation_energies": "They are VASP's, all raised by 0.04 eV, which is our DFT code's difference from it on single points at a charge of −2, each with its own elements. That is because VASP's PAW files here are lighter."}, "values": {"host_band_gap_in_HSE06_eV": 1.65, "stable_charges": [0, -1, -2], "further_charges_may_be_stable": true, "transition_levels": [{"charges": "0/-1", "above_valence_band_eV": null, "below_conduction_band_eV": null}, {"charges": "-1/-2", "rests_on": "the carrier's orbital in the distorted cell without it, which avoids self-interaction", "above_valence_band_eV": 0.84, "below_conduction_band_eV": 0.82}], "formation_energy_with_fermi_level_at_valence_band_top_eV": {"0": null, "-1": 3.45, "-2": 4.29}, "formation_energy_with_fermi_level_in_mid_gap_eV": 2.62, "growth_for_these_energies": {"favours_the_defect": "most", "chemical_potentials_from_elements_at_0_K_eV": {"Na": -0.88, "Al": -0.51}, "in_equilibrium_with": ["the phases into which the crystal would decompose, in its place", "solid AlSb from the Materials Project", "solid NaSb from the Materials Project"]}, "unpaired_electrons": {"-1": 1, "-2": 0}}, "bader_charges": {"method": "Bader's partition of r²SCAN's density in our DFT code, on VASP's structures and spins, in units of e. They are usually much smaller than formal charges.", "by_the_cell's_charge": {"−2": {"guest": 0.79, "atom_that_it_replaces": 2.09, "nearest_neighbours": [{"element": "As", "count": 4, "mean_charge": -2.08, "in_the_perfect_crystal": -2.09}]}}}, "second_code": {"method": "Our DFT code repeated the stable states in r²SCAN as single points on VASP's structures and spins, with its own PAW files and its own energies of the elements. It then searched each for a lower electronic state, with the spin free and the atoms held. The structures, the band edges, any change in a larger supercell and any hydrogen-like estimate are taken from the first calculation, so those aren't checked. For a localised carrier only the closed shell at its structure was repeated, since its energy is taken from that.", "levels_above_valence_band": {"(−1/−2)": {"VASP_eV": 0.84, "dft_eV": 0.83, "difference_as_percent_of_the_gap": -0.1}}, "formation_energy_from_the_elements_in_mid_gap": {"VASP_eV": 2.21, "dft_eV": 2.26, "difference_as_percent": 1.9}, "search_by_charge": {"−2": "It found no state more than 0.05 eV lower."}}}, "HSE06": {"method": {"name": "HSE06 supercell at one k-point, with the atoms relaxed from where r²SCAN left them after a search in PBEsol, and from its own state with a further hole, and corrected for its size, with r²SCAN's changes of energy in a larger supercell of 128 atoms at four k-points", "program": "Our DFT code, after the semilocal runs in VASP 6.6.1, with our own scripts for the search, the relaxations and the size correction", "known_error": "As it's run here, against 18 measured levels of s and p elements on a site (13 in Si or Ge), this method was 0.08 eV off on average, or 9% of the gap (36% at worst), and mostly too high, where guessing mid-gap is 32% off. That passed our mark. The tests of the method as it's run here weren't blind: the calculation, and our rules for which values count, were refined after results on those cases had been seen, though nothing was fitted to them. It usually binds a localised hole less deeply than the study in r²SCAN does."}, "values": {"host_band_gap_eV": 1.66, "stable_charges": [0, -1, -2], "further_charges_may_be_stable": true, "transition_levels": [{"charges": "0/-1", "above_valence_band_eV": null, "below_conduction_band_eV": null}, {"charges": "-1/-2", "above_valence_band_eV": 0.68, "below_conduction_band_eV": 0.98}]}}, "DD-RSH-CAM": {"method": {"name": "DD-RSH-CAM supercell at one k-point, with the atoms relaxed from where r²SCAN left them after a search in PBEsol, and from its own state with a further hole, and corrected for its size, with r²SCAN's changes of energy in a larger supercell of 128 atoms at four k-points", "program": "Our DFT code, after the semilocal runs in VASP 6.6.1, with our own scripts for the search, the relaxations and the size correction", "known_error": "As it's run here, against 16 measured levels of s and p elements on a site (13 in Si or Ge), this method was 0.10 eV off on average, or 10% of the gap (42% at worst), and mostly too high, where guessing mid-gap is 31% off. That passed our mark. It gave no value for 2 more. The tests of the method as it's run here weren't blind: the calculation, and our rules for which values count, were refined after results on those cases had been seen, though nothing was fitted to them. Localised holes have come out over 1 eV too deep, which for Li in MgO is over 150% of the measured depth."}, "values": {"host_band_gap_eV": 1.78, "stable_charges": [0, -1, -2], "further_charges_may_be_stable": true, "transition_levels": [{"charges": "0/-1", "above_valence_band_eV": null, "below_conduction_band_eV": null}, {"charges": "-1/-2", "above_valence_band_eV": 0.77, "below_conduction_band_eV": 1.01}]}}}, "formation_energy_from_the_elements_in_mid_gap": {"about": "The guest comes from its element at 0 K, and any atom that it replaces returns to its own, so no compound limits their chemical potentials. The Fermi level is in the middle of HSE06's gap, and each method has its own lowest charge there. The elements have r²SCAN's structures and magnetic orders in each method, but for weak moments and moves worth under 0.05 eV, and any change that r²SCAN found in a larger supercell is added in each, unless the notes on HSE06 say otherwise. Unless it's noted otherwise, the r²SCAN and rev-vdW-DF2 values are VASP's, shifted by our DFT code's difference from it on single points in r²SCAN. The HSE06 value comes from the same code and supercells as its levels, with no dispersion forces. The rev-vdW-DF2 value comes from single points in VASP on r²SCAN's structures and spins, at each charge within 0.5 eV of the lowest in r²SCAN. HSE06's and rev-vdW-DF2's formation energies haven't been checked against measurements. The charge in mid-gap is −1 in r²SCAN, −2 in HSE06.", "r²SCAN": {"program": "VASP, shifted towards our DFT code", "charge": -1, "energy_eV": 2.26}, "HSE06": {"program": "our DFT code", "charge": -2, "energy_eV": 2.42, "by_charge_with_fermi_level_at_valence_band_top_eV": {"−1": 3.4, "−2": 4.08}}, "rev-vdW-DF2": {"no_value": "In r²SCAN the state in mid-gap has a localised carrier that this functional isn't expected to hold, so it wasn't run."}, "agreement": {"on_the_sign": "they agree", "spread_eV": 0.16, "spread_as_percent_of_the_mean_size": 7}}, "explaining_quantities": {"about": "These are for the first supercell, and the charges that came out stable, except those whose energy is only an estimate. Each functional relaxes from the last one's structure, and stops once it's predicted to gain under 8 meV more (16 in r²SCAN, after its first step), so distances may be a few hundredths of an Å off its own minimum, or still the last one's. One k-point can split bonds that should be equal, by as much as 6% for a soft centre in a narrow gap, and so a splitting of that size doesn't show a real distortion. A guest's move off its site may be false too. Orbitals are Kohn–Sham ones at the supercell's one k-point, which misses the band edges, and count from that functional's own valence-band top with no correction for the cell's charge, so they aren't transition levels. The nearest atoms needn't all be bonded.", "host_band_edges_on_r²SCAN's_structure_with_the_mean_potentials_aligned": {"r²SCAN": {"valence_band_top_eV": 0.0, "conduction_band_bottom_eV": 1.37}, "HSE06": {"conduction_band_bottom_eV": 1.4}}, "host_static_permittivity_in_r²SCAN_principal_values": [10.5, 10.5, 10.5], "r²SCAN": {"moments_and_shares": "within VASP's atomic spheres", "nearest_atoms_of_the_replaced_atom_Å": {"As": [2.48, 2.48, 2.48, 2.49]}, "by_charge": {"-1": {"nearest_atoms_Å": {"As": [2.69, 2.69, 2.69, 2.76]}, "guest_off_its_site_Å": 0.13, "largest_move_of_a_host_atom_Å": 0.42, "percent_of_the_trapped_carrier_on_the_guest": 2}, "-2": {"no_atom_moved_in_this_functional": true, "nearest_atoms_Å": {"As": [2.65, 2.65, 2.65, 2.67]}, "guest_off_its_site_Å": 0.02, "largest_move_of_a_host_atom_Å": 0.17, "the_cell's_moment_μB": 0, "highest_filled_orbital": {"eV": 0.1, "percent_on_the_guest": 2}, "lowest_empty_orbital": {"eV": 1.88, "percent_on_the_guest": 0}}}}, "HSE06": {"moments_and_shares": "Hirshfeld's and Voronoi's, in our DFT code", "nearest_atoms_of_the_replaced_atom_Å": {"As": [2.48, 2.49, 2.49, 2.49]}, "by_charge": {"-1": {"nearest_atoms_Å": {"As": [2.69, 2.69, 2.69, 2.78]}, "guest_off_its_site_Å": 0.15, "largest_move_of_a_host_atom_Å": 0.46, "the_cell's_moment_μB": 1, "moment_on_the_guest_μB": 0.04, "highest_filled_orbital": {"eV": 0.05, "percent_on_the_guest": 4}, "lowest_empty_orbital": {"eV": 0.58, "percent_on_the_guest": 6}}, "-2": {"nearest_atoms_Å": {"As": [2.66, 2.66, 2.66, 2.68]}, "guest_off_its_site_Å": 0.02, "largest_move_of_a_host_atom_Å": 0.19, "the_cell's_moment_μB": 0, "highest_filled_orbital": {"eV": 0.07, "percent_on_the_guest": 4}, "lowest_empty_orbital": {"eV": 2.18, "percent_on_the_guest": 1}}}}, "DD-RSH-CAM": {"moments_and_shares": "Hirshfeld's and Voronoi's, in our DFT code", "nearest_atoms_of_the_replaced_atom_Å": {"As": [2.48, 2.49, 2.49, 2.49]}, "by_charge": {"-1": {"nearest_atoms_Å": {"As": [2.68, 2.69, 2.69, 2.78]}, "guest_off_its_site_Å": 0.16, "largest_move_of_a_host_atom_Å": 0.45, "the_cell's_moment_μB": 1, "moment_on_the_guest_μB": 0.04, "highest_filled_orbital": {"eV": 0.05, "percent_on_the_guest": 4}, "lowest_empty_orbital": {"eV": 0.74, "percent_on_the_guest": 6}}, "-2": {"nearest_atoms_Å": {"As": [2.66, 2.66, 2.66, 2.68]}, "guest_off_its_site_Å": 0.02, "largest_move_of_a_host_atom_Å": 0.18, "the_cell's_moment_μB": 0, "highest_filled_orbital": {"eV": 0.07, "percent_on_the_guest": 4}, "lowest_empty_orbital": {"eV": 2.3, "percent_on_the_guest": 1}}}}}, "structure": {"host": {"relaxed_in": "r²SCAN", "relaxed_by": "our DFT code", "cell": {"a": 11.485}, "sites": [["Al", "16e", 0.13, 0.13, 0.13], ["Al", "16e", 0.6246, 0.6246, 0.6246], ["Sb", "4a", 0, 0, 0], ["As", "4b", 0.5, 0.5, 0.5], ["As", "24g", 0.5005, 0.25, 0.25]], "starting_structure": "an ordered model of a disordered alloy, made by putting other elements into a structure from the Materials Project or the Crystallography Open Database and relaxing it with the learned potential PET-OMat"}, "defect_in_r²SCAN": {"supercell_vectors_Å": [[0.0, 11.485, 0.0], [-11.485, 0.0, 0.0], [0.0, 0.0, 11.485]], "the_16_nearest_atoms_from_the_guest_by_charge_Å": {"-1": [["As", -1.46, 1.61, 1.58], ["As", 1.61, -1.46, 1.58], ["As", 1.6, 1.6, -1.46], ["As", -1.59, -1.59, -1.6], ["Al", 0.13, -2.82, -2.84], ["Al", -2.82, 0.13, -2.84], ["Al", -2.84, -2.84, 0.1], ["Al", 0.2, -2.86, 2.9], ["Al", -2.86, 0.2, 2.9], ["Al", 0.2, 2.92, -2.87], ["Al", 2.92, 0.2, -2.87], ["Al", 2.93, -2.87, 0.18], ["Al", -2.87, 2.93, 0.18], ["Al", 0.03, 2.96, 2.94], ["Al", 2.96, 0.03, 2.94], ["Al", 2.95, 2.95, 0.01]], "-2": [["As", 1.56, -1.51, 1.51], ["As", -1.52, -1.51, -1.56], ["As", -1.51, 1.56, 1.51], ["As", 1.54, 1.54, -1.54], ["Al", -2.86, -2.85, -0.07], ["Al", 0.13, -2.93, 2.81], ["Al", -2.93, 0.14, 2.81], ["Al", -0.04, -2.86, -2.89], ["Al", -2.87, -0.03, -2.89], ["Al", 2.9, -0.04, 2.87], ["Al", -0.05, 2.91, 2.87], ["Al", 2.89, 2.89, -0.07], ["Al", 2.85, -2.94, 0.1], ["Al", 2.83, 0.12, -2.95], ["Al", 0.12, 2.84, -2.95], ["Al", -2.94, 2.85, 0.1]]}}}, "notes": {"on all the methods": ["Charges from 0 to −2 were calculated, in a supercell of 64 atoms whose images lie 11.5 Å apart. There, at one mean-value k-point, away from Γ, VASP relaxed 47 defect structures with PBEsol, and then, with r²SCAN, the best at each charge that the defect held. A relaxation stops, often at its first step in the second functional, once it is predicted to gain under 4 meV more in the first or 8 meV in the second (16 after its first step), and that gain is counted. One that runs out of steps may have up to 50 meV left. The size correction (after Kumagai and Oba) uses a static permittivity of 10.5. Of the structures in PBEsol, 12 began from random distortions on the reported site, at charges of 0, −1 and −2. Where PBEsol left other forms near the best there, the lowest few were relaxed in r²SCAN too. That stage found no clearly lower state that is counted. Each of two sites of Al had its own search through the charges. The numbers here are for the site Al2, on which the defect costs least in PBEsol at a charge of −2.", "The levels on the other site are only for information, and are from r²SCAN's energies in the first supercell, counted from HSE06's valence-band top. On Al1 it costs 0.13 eV more in mid-gap, and has (+1/0) at 0.20 eV; (0/−1) unsettled at 0.41 eV; (−1/−2) at 1.23 eV, though not all of that is settled.", "Only the nearest neighbours are listed, so longer bonds may be left out.", "An element's sites are numbered in the order in which the structure lists them.", "Every value leaves out spin–orbit coupling, which in r²SCAN narrows the host's gap by 0.13 eV (9%).", "The host was relaxed with its symmetry kept. On a coarser k-mesh that both codes took, VASP's gap with the supercell's PAW files differs from our DFT code's in HSE06 by +0.020 eV (+1.2%), and in DD-RSH-CAM by +0.085 eV (+4.8%). The conduction-band bottom is set by our DFT code's gap, so depths below it from VASP's cells would change by as much against VASP's own.", "DD-RSH-CAM's share of exact exchange comes from the electronic permittivity in r²SCAN, and wasn't made self-consistent. Fitted to the screening in the random-phase approximation on r²SCAN's bands, its inverse range is 1.18 Å⁻¹.", "The search can still miss a lower structure. In 91 settled defects of a random sample, twelve further random starting structures at each charge that they held lowered the least energy at some Fermi level by over 0.1 eV in 11, in r²SCAN's first supercell. The median of those falls was 0.4 eV (17% of the gap), and the largest 1.9 eV. Counting unstable charges too, 27 of 424 states fell by over 0.1 eV. This record's values include no such further random structures.", "To scale any error here, 0.1 eV is 6% of this crystal's gap in HSE06. The tests and other runs of ours that the methods' notes cite mostly used earlier builds of the programs."], "on r²SCAN": ["Aligned by the mean electrostatic potential, HSE06's valence-band top lies 0.25 eV below r²SCAN's, and its conduction-band bottom 0.03 eV above r²SCAN's, whose gap is 1.37 eV with the supercell's settings. Unless it is said below, a deep level stays put while those edges move, so its depth changes by that edge's shift.", "With r²SCAN, VASP also relaxed the states that are stable or nearly so in a larger supercell, of 128 atoms whose images lie 16.2 Å apart, and corrected them likewise. That changed their energies by +0.07 eV at −1 with the hole trapped and +0.11 eV at −2. In that cell they and the perfect crystal were last relaxed with four k-points in place of one, which by itself changed their energies by up to 0.01 eV, except that a state with a trapped or a widely spread carrier kept one, and takes that change from a state without it. The results include those changes, while the structures and the relaxation that follows a capture are the first cell's. Any other charge takes the change of the nearest one that was repeated without a trapped carrier. Counting from the valence-band top, the first cell alone gave (0/−1) not settled; (−1/−2) at 0.80 eV.", "The level (0/−1) isn't given: a further hole may well be held like the one before it, but this method can't show how deeply. At the level (−1/−2) the hole is localised on a single As (one with 3 Al and 1 Na neighbours), though it is at the point of spreading. Its energy is taken from the orbital that it empties, in the distorted cell with that orbital filled, since r²SCAN would spread it out, and moves with the valence-band top from r²SCAN to HSE06. It isn't known whether the defect can turn positive.", "At a charge of −2, it has 4 As at 2.65 Å, where Al had 4 As at 2.48 Å. At a charge of −1 the defect has the localised hole. 51% of its orbital is on one As, with 12% in all on two more As nearby. The first As's 3 bonds to Al, of 2.41 Å, lengthen by 0.04 Å, and its bond to Na, of 2.65 Å, lengthens by 0.12 Å. The As moves 0.22 Å relative to those neighbours.", "These energies put the crystal 20 meV per atom above its competing phases of other formulas, which is within the functional's error, so it is taken as level with them, which narrows the chemical potentials' range or fixes them.", "The following capture's numbers are only for information, and aren't settled, since the carrier is loosely trapped, and in an earlier test in GaN such a one's emission came out 0.8 eV too low, or 23% of its gap. At a charge of −1 the defect can capture an electron from the conduction-band bottom, which frees 0.82 eV. The atoms then move, by 2.5 amu^½ Å in mass-weighted distance, and give 0.20 eV to phonons, so the emission peaks at 0.62 eV. By the forces that set off that motion, the phonons' mean energy is 33 meV, and so the Huang–Rhys factor is 5.9. That makes the band 0.19 eV wide at half its height in the cold, and 0.25 eV at 300 K. The two states' parabolas cross 0.49 eV up, which is the classical barrier to capture without light. Any error in HSE06's gap passes into these energies.", "These further numbers aren't settled. A state at a charge of 0 isn't counted, since this method can't put a further, loosely held hole on the same footing as the trapped first one. If it is counted, then by r²SCAN's own states, at 0, −1 and −2, without the trapped one, (0/−1) lies 0.24 eV above the valence-band top. A carrier in a wide orbital is counted from its band edge there, and moves with it from r²SCAN to HSE06. The energy of so spread a hole depends on the cell. At its one k-point, the perfect crystal's highest filled level lies 0.14 eV below the valence-band top.", "These numbers aren't settled, and are only for information. With the Fermi level at the valence-band top, the formation energy came out at 3.37 eV or less at a charge of 0. A bound isn't a run's energy, but that of the next charge with a weakly bound carrier added.", "In GaN, two holes that spread as far over their neighbours as this one still came out about 0.2 eV too deep, or 6% of its gap, in the larger supercell.", "The chemical potentials rest on energies at 0 K in r²SCAN, by our DFT code, of the elements, the host and any competing phases, each relaxed within its symmetry and searched for lower magnetic states in small cells. Those phases were picked from lists of known and predicted crystals by earlier calculations and learned potentials' estimates, so one may have been missed. Unmeasured cells that seem to be only the host with a little of the guest weren't counted.", "The formation energy depends only on the difference between the two chemical potentials, and other pairs may give the same."], "on HSE06": ["Our DFT code then relaxed the perfect cell and five of the defect's structures in HSE06, on the same lattice. The perfect cell's atoms moved by up to 0.01 Å, which gained 0.00 eV, and the defect's structures were given the same moves beforehand. The valence-band top and the gap of 1.66 eV are HSE06's by our DFT code for the crystal's own cell, whose atoms were relaxed likewise, but on a k-mesh and with its symmetry kept. That widened the gap by 0.01 eV.", "At each structure's end our DFT code searched for a lower electronic state, with the net spin free. The atoms were held in that search, so it can miss a state that is lower only once they have moved. For the states that count it found none more than 0.03 eV lower.", "At a charge of 0 the defect was also relaxed from this hybrid's state at a charge of −1, with a further hole put on another As nearby, which gave no clearly lower state with that hole trapped.", "With r²SCAN, VASP also relaxed the states that are stable or nearly so in a larger supercell, of 128 atoms whose images lie 16.2 Å apart, and corrected them likewise. That changed their energies by +0.07 eV at −1 and +0.11 eV at −2. In that cell they and the perfect crystal were last relaxed with four k-points in place of one, which by itself changed their energies by up to 0.01 eV, except that a state with a trapped or a widely spread carrier kept one, and takes that change from a state without it. HSE06 wasn't run in that cell, and its energies at those charges are given the same changes. Any other charge takes the change of the nearest one that was repeated without a trapped carrier. Where its own hole is spread and not trapped, that state takes the change of the one without it.", "As the Fermi level rises through the gap, the defect's charge goes from 0 to −1, then −2. (0/−1) isn't settled: at a charge of 0, a further hole may well be held like the one before it, but this method can't show by how much. (−1/−2) lies 0.68 eV above the valence-band top and 0.98 eV below the conduction-band bottom. It isn't known whether the defect can turn positive.", "Counting from the valence-band top, the study from r²SCAN's energies, in HSE06's gap of 1.65 eV on r²SCAN's structure, has (0/−1) not settled; (−1/−2) at 0.84 eV. That study's energy at a charge of −1 isn't plain r²SCAN's, whose self-interaction tends to spread a carrier. The trapped hole's energy is taken from its orbital, as calculated in the same structure without that carrier.", "At a charge of −2, it has 4 As at 2.67 Å, where Al had 4 As at 2.49 Å. At a charge of −1, with one unpaired electron and 50% of the atoms' spin on one As, it has 4 As at 2.69 to 2.78 Å, where Al had 4 As at 2.49 Å.", "The defect's own relaxation in HSE06 gained 0.01 eV at −1 and 0.01 eV at −2. With self-interaction taken out, the study in r²SCAN traps a hole 0.84 eV from the valence-band top, at a charge of −1. Methods can differ by half an eV or more on such a carrier, even on one structure.", "At a charge of −1 the defect can capture an electron from the conduction-band bottom, which frees 0.98 eV. The atoms then move, by 2.9 amu^½ Å in mass-weighted distance, and give 0.23 eV to phonons, so the emission peaks at 0.75 eV. By the forces that set off that motion, the phonons' mean energy is 34 meV, and so the Huang–Rhys factor is 6.7. That makes the band 0.21 eV wide at half its height in the cold, and 0.27 eV at 300 K. The two states' parabolas cross 0.63 eV up, which is the classical barrier to capture without light. Any error in HSE06's gap passes into these energies. Stiff modes rule the phonons' mean energy, so the Huang–Rhys factor is a lower bound. This hybrid's light, as it's calculated here, wasn't checked against measurement. This capture's relaxation rests on one k-point in the first supercell, and has no usable check on more. ", "These further numbers aren't settled. A state at a charge of 0 isn't counted, since a carrier is held only weakly or loosely, and a distortion that wasn't calculated might trap it. If it is counted, then by HSE06's own states, at 0, −1 and −2, (0/−1) lies 0.36 eV above the valence-band top. The energy of so spread a hole depends on the cell. At its one k-point, the perfect crystal's highest filled level lies 0.19 eV below the valence-band top, and the hole gains up to 0.09 eV by exchange with itself.", "The search can miss holes that are trapped on separate anions, and the hybrid was given a further start for them only where its notes say so, on one choice of atoms. So a state with several holes may lie lower than any here, by some tenths of an eV or more, which would move or add levels on the valence band's side."], "on DD-RSH-CAM": ["Our DFT code then relaxed the perfect cell and five of the defect's structures in DD-RSH-CAM, on the same lattice. The perfect cell's atoms moved by up to 0.01 Å, which gained 0.00 eV, and the defect's structures were given the same moves beforehand. The valence-band top and the gap of 1.78 eV are DD-RSH-CAM's by our DFT code for the crystal's own cell, whose atoms were relaxed likewise, but on a k-mesh and with its symmetry kept. That hardly changed the gap. DD-RSH-CAM's share of exact exchange falls from 100% at short range to 12% at long range, which is the inverse of the crystal's electronic permittivity, and is half way between at 0.4 Å.", "At each structure's end our DFT code searched for a lower electronic state, with the net spin free. The atoms were held in that search, so it can miss a state that is lower only once they have moved. For the states that count it found none more than 0.03 eV lower.", "At a charge of 0 the defect was also relaxed from this hybrid's state at a charge of −1, with a further hole put on another As nearby, which gave no clearly lower state with that hole trapped.", "With r²SCAN, VASP also relaxed the states that are stable or nearly so in a larger supercell, of 128 atoms whose images lie 16.2 Å apart, and corrected them likewise. That changed their energies by +0.07 eV at −1 and +0.11 eV at −2. In that cell they and the perfect crystal were last relaxed with four k-points in place of one, which by itself changed their energies by up to 0.01 eV, except that a state with a trapped or a widely spread carrier kept one, and takes that change from a state without it. DD-RSH-CAM wasn't run in that cell, and its energies at those charges are given the same changes. Any other charge takes the change of the nearest one that was repeated without a trapped carrier. Where its own hole is spread and not trapped, that state takes the change of the one without it.", "It isn't known whether the defect can turn positive.", "Counting from the valence-band top, the study from r²SCAN's energies, in HSE06's gap of 1.7 eV, has (0/−1) not settled; (−1/−2) at 0.84 eV. That puts (−1/−2) 0.82 eV below HSE06's conduction-band bottom. That study's energy at a charge of −1 isn't plain r²SCAN's, whose self-interaction tends to spread a carrier. The trapped hole's energy is taken from its orbital, as calculated in the same structure without that carrier.", "At a charge of −2, it has 4 As at 2.66 Å, where Al had 4 As at 2.48 Å. At a charge of −1, with one unpaired electron and 49% of the atoms' spin on one As, it has 4 As at 2.68 to 2.78 Å, where Al had 4 As at 2.48 Å.", "The defect's own relaxation in DD-RSH-CAM gained 0.01 eV at −1 and 0.00 eV at −2. With self-interaction taken out, the study in r²SCAN traps a hole 0.84 eV from the valence-band top, at a charge of −1. Methods can differ by half an eV or more on such a carrier, even on one structure.", "The atoms then move, by 2.8 amu^½ Å in mass-weighted distance, and give 0.21 eV to phonons, so the emission peaks at 0.80 eV. By the forces that set off that motion, the phonons' mean energy is 34 meV, and so the Huang–Rhys factor is 6.3. That makes the band 0.20 eV wide at half its height in the cold, and 0.26 eV at 300 K. The two states' parabolas cross 0.75 eV up, which is the classical barrier to capture without light. Any error in DD-RSH-CAM's gap passes into these energies. Stiff modes rule the phonons' mean energy, so the Huang–Rhys factor is a lower bound. This hybrid's light, as it's calculated here, wasn't checked against measurement. This capture's relaxation rests on one k-point in the first supercell, and has no usable check on more. ", "These further numbers aren't settled. A state at a charge of 0 isn't counted, since a carrier is held only weakly or loosely, and a distortion that wasn't calculated might trap it. If it is counted, then by DD-RSH-CAM's own states, at 0, −1 and −2, (0/−1) lies 0.45 eV above the valence-band top. The energy of so spread a hole depends on the cell. At its one k-point, the perfect crystal's highest filled level lies 0.19 eV below the valence-band top, and the hole gains up to 0.19 eV by exchange with itself.", "The search can miss holes that are trapped on separate anions, and the hybrid was given a further start for them only where its notes say so, on one choice of atoms. So a state with several holes may lie lower than any here, by some tenths of an eV or more, which would move or add levels on the valence band's side."]}, "run_times": ["HSE06 single point, with a search for lower states, in our DFT code, 2 runs (64 atoms): 95 to 235 s each on 8 vCPUs (Intel Xeon).", "HSE06 relaxation, with a search for lower states, in our DFT code, 6 runs (64 atoms): 246 to 2,722 s each on 8 vCPUs (AMD EPYC, Intel Xeon).", "HSE06 band edges of the host in our DFT code (16 atoms): 17 s on 16 vCPUs (AMD EPYC).", "HSE06 relaxation of the host's own cell in our DFT code (16 atoms): 30 s on 8 vCPUs (AMD EPYC).", "HSE06 band edges of the host in our DFT code (16 atoms): 30 s on 8 vCPUs (AMD EPYC).", "DD-RSH-CAM single point, with a search for lower states, in our DFT code, 2 runs (64 atoms): 207 to 441 s each on 8 vCPUs (Intel Xeon).", "DD-RSH-CAM relaxation, with a search for lower states, in our DFT code, 6 runs (64 atoms): 154 to 2,160 s each on 8 vCPUs (AMD EPYC, Intel Xeon).", "DD-RSH-CAM band edges of the host in our DFT code (16 atoms): 21 s on 16 vCPUs (AMD EPYC).", "DD-RSH-CAM relaxation of the host's own cell in our DFT code (16 atoms): 45 s on 8 vCPUs (AMD EPYC).", "HSE06 single point of a reference in our DFT code, 2 runs (1 atoms): 11 to 14 s each on 8 vCPUs (AMD EPYC).", "r²SCAN single point, with a search for lower states, in our DFT code, 3 runs (64 atoms): 62 to 133 s each on 8 vCPUs (Intel Xeon).", "r²SCAN single point of a reference in our DFT code, 2 runs (1 atoms): 2 to 5 s each on 8 vCPUs (AMD EPYC, Intel Xeon)."]}